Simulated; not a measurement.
{"formula": "Li2BiPuS4", "space_group": "P2/m", "property": "refractive index and optical absorption", "method": {"name": "r²SCAN by independent particles, moved to HSE06's gap, without excitons, local fields, phonons or spin–orbit coupling", "program": "dft", "known_error": "In our test on PbTe, whose gap spin–orbit coupling nearly closes, this method falsely made it a solar cell of 28% efficiency."}, "notes": ["Spin–orbit coupling, which is left out, splits a partly filled f shell, and may change the gap and this spectrum markedly.", "The onsets share the error of HSE06's gap. We have no test on such magnets, and in our tests on four magnetic dioxides of actinides HSE06 missed the measured gap by 0.3 eV on average.", "The remaining notes are on the crystal's structure and ground state.", "A partly filled 5f shell has several states in r²SCAN, and a calculation can end in one that is up to 0.1 eV per atom above the lowest, with another gap and another ranking of the magnetic orders.", "r²SCAN puts the filled 5f levels of plutonium too high and the empty ones too low, so the real gap may be much wider than r²SCAN's.", "The ground state's two gaps alone don't show whether spin–orbit coupling has inverted the bands.", "With spin–orbit coupling a gap in r²SCAN is usually too narrow, unless the bands are inverted, so it needn't be nearer the real one than the gap without.", "r²SCAN can choose the wrong magnetic order, or give one to a crystal that really has none."], "caution": "Some of these results are doubtful; see the notes after them.", "structure": {"cell": {"a": 6.657, "b": 4.007, "c": 6.919, "beta": 110.63}, "sites": [["Li", "1a", 0, 0, 0], ["Li", "1f", 0, 0.5, 0.5], ["Bi", "1e", 0.5, 0.5, 0], ["Pu", "1g", 0.5, 0, 0.5], ["S", "2m", 0.2416, 0, 0.7438], ["S", "2n", 0.2447, 0.5, 0.2497]], "relaxed_in": "r²SCAN", "starting_structure": "a calculated one from the Alexandria database"}, "values": {"refractive_index_at_long_wavelengths": 2.58, "electronic_permittivity": 6.66, "refractive_index_at_589_nm": 2.75, "refractive_index_at_589_nm_by_polarisation": {"perpendicular to the bc plane": 2.63, "along c": 2.77, "along b": 2.84}, "birefringence_at_long_wavelengths": 0.164, "birefringence_at_589_nm": 0.209, "abbe_number": null, "onset_of_direct_absorption_at_1_per_μm_eV": 2.57, "onset_above_band_gap_eV": 0.38, "onset_of_direct_absorption_at_10_per_μm_eV": 3.71, "direct_absorption_at_589_nm_per_μm": 0, "efficiency_of_an_ideal_solar_cell_0.5_μm_thick_by_direct_absorption_percent": 9.2}, "ground_state": {"method": "r²SCAN", "program": "dft", "energy_above_hull_meV_per_atom": 7, "magnetic_order": "antiferromagnetic"}, "notes_on_the_results": {"notes": ["Spin–orbit coupling takes much of r²SCAN's gap, so this spectrum, which lacks it, may be far from the real one.", "Every transition is moved up by 1.20 eV, which makes the least direct gap 2.23 eV, as in HSE06. The band gap in HSE06 is 2.19 eV, and without phonons nothing is absorbed between the two.", "The transition across r²SCAN's least direct gap is forbidden or nearly so: its Kane energy 2|p|²/m is under 0.01 eV. The first transition at that point whose mean Kane energy is 1 eV or more lies 1.84 eV higher.", "Direct absorption that is under 1 per μm, but can still matter in a thick piece, begins at the least direct gap of 2.23 eV.", "Some polarisation reaches 1 per μm at 2.32 eV, and at 2.87 eV all of them do, a spread of 0.55 eV. The first polarisation lies along b and the last at 20° from c, 90° apart. In between, the strongest absorption falls back to 0.10 per μm, at 2.74 eV.", "Up to 9 eV, the mean ε₂, smoothed by 0.1 eV, has a peak of 14 at 5.2 eV.", "The mean index rises by 0.1415 from 656 to 486 nm, for an Abbe number of 12.4, which doesn't count, since the crystal absorbs at or near those wavelengths.", "Sunlight (AM1.5G) offers 10.8 mA/cm² above the band gap of 2.19 eV, of which a film 500 nm thick on a mirror, with no reflection at its front, absorbs 5.3. With only the radiative loss of a perfect absorber with that gap, a film's efficiency would be 9.2%. That is as uncertain as the absorption near the edge.", "The shift exceeds the gap that it corrects, so the strength of the absorption near the edge is uncertain. Where that absorption is strong, the index is uncertain too, even at long wavelengths. In a magnet one shift for all transitions is crude, and those within an ion's own shell, which colour many such crystals, are missing. With Bi and Pu, spin–orbit coupling could lower the edge by anything from almost nothing to about 1.2 eV, and no value from this spectrum is corrected for that. If p, d or f levels of Bi and Pu form a band edge, spin–orbit coupling mixes them, which can brighten a weak or forbidden transition, though not one that parity forbids, and can shrink the spread between polarisations. r²SCAN misplaces the f levels of Pu, so the transitions from or to them are unreliable.", "The remaining notes are on the crystal's structure and ground state.", "The ground state's moments on plutonium are the spins alone, without the orbital moments that spin–orbit coupling brings. The real moments on plutonium, and their order, may be quite different, or they may vanish."]}, "run_times": {"this_property": ["HSE06 single point with band energies, 2 runs (16 atoms, 3×3×3 k-mesh, bands at 9 k-points, spin-polarised): 5.1 to 6.0 min each on 16 vCPUs.", "PBEsol+U single point, 2 runs (16 atoms, 9 k-points, spin-polarised): 6 to 13 s each on 4 vCPUs (Intel Xeon).", "PBEsol+U search for the lowest filling of the orbitals (16 atoms, 9 k-points, spin-polarised, light settings): 41 s on 4 vCPUs (Intel Xeon).", "r²SCAN single point with independent-particle optics, 2 runs (16 atoms, 126 k-points, spin-polarised): 46 s (1 k-point for the optics, 48 empty bands) and 11 min (90 empty bands, k·p interpolation between the k-points) on 16 vCPUs (Intel Xeon).", "Together these used 6.1 vCPU-hours."]}}